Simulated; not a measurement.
{"formula": "ScNi4Au", "space_group": "F-43m", "property": "Bader charges", "method": {"name": "r²SCAN, with Bader's analysis of the density", "program": "our DFT code", "known_error": "In our tests on over 100 crystals, our DFT code's and VASP's mean charges of an element differed by 0.01 e in the median, and by about 0.3 e at most, in perchlorates, where our DFT code's match a calculation with all the electrons."}, "notes": ["A Bader charge is not an oxidation state: in a salt it's usually smaller, and in an alloy it also counts how the atoms share the space.", "Our own script averages the atoms' charges, and gives any maximum of the density on a bond between two like atoms of a non-metal or metalloid to those atoms.", "Electrons between the atoms, as in an electride, count as an atom's unless the density has a maximum there.", "The values leave out spin–orbit coupling."], "caution": "The crystal's structure or ground state is in some doubt; see the notes after the results.", "structure": {"cell": {"a": 6.764}, "sites": [["Sc", "4a", 0, 0, 0], ["Ni", "16e", 0.6246, 0.6246, 0.6246], ["Au", "4c", 0.25, 0.25, 0.25]], "relaxed_in": "r²SCAN", "starting_structure": "a calculated one from the Materials Project"}, "values": {"mean_charges_e": {"Sc": 1.64, "Ni": -0.23, "Au": -0.73}, "mean_basin_volumes_Å3": {"Sc": 9.8, "Ni": 12.0, "Au": 19.5}}, "ground_state": {"method": "r²SCAN", "program": "our DFT code", "energy_above_hull_meV_per_atom": 0, "magnetic_order": "ferromagnetic", "kind_of_order_is_decided_in_this_method": false}, "notes_on_the_results": {"notes": ["The remaining notes are on the crystal's structure and ground state.", "The magnetic order is undecided, since the lowest states are too close to rank with confidence. DFT often gives a metal weak moments that the real one lacks, so this one's may not be real."]}, "run_times": {"this_property": ["Our DFT code, r²SCAN single point with Bader charges (6 atoms, 11×11×11 k-mesh, spin-polarised): 68 s on 4 vCPUs (Intel Xeon)."]}}